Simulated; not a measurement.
{"formula": "BaRu2In9", "space_group": "P6/mmm", "property": "Bader charges", "method": {"name": "r²SCAN, with Bader's analysis of the density", "program": "our DFT code", "known_error": "In our tests on over 100 crystals, our DFT code's and VASP's mean charges of an element differed by 0.01 e in the median, and by about 0.3 e at most, in perchlorates, where our DFT code's match a calculation with all the electrons."}, "notes": ["Sites are numbered by element in the order of the structure's list, and are given only where an element's atoms differ by 0.05 e or more.", "A Bader charge is not an oxidation state: in a salt it's usually smaller, and in an alloy it also counts how the atoms share the space.", "Our own script averages the atoms' charges, and gives any maximum of the density on a bond between two like atoms of a non-metal or metalloid to those atoms.", "Electrons between the atoms, as in an electride, count as an atom's unless the density has a maximum there."], "structure": {"cell": {"a": 9.005, "c": 4.206}, "sites": [["Ba", "1a", 0, 0, 0], ["Ru", "2c", "1/3", "2/3", 0], ["In", "3f", 0.5, 0, 0], ["In", "6m", 0.2073, 0.4146, 0.5]], "relaxed_in": "r²SCAN", "starting_structure": "a calculated one from the Alexandria database"}, "values": {"mean_charges_e": {"Ba": 1.3, "Ru": -0.88, "In": 0.05}, "charges_of_unlike_sites_e": {"In1": 0.23, "In2": -0.04}, "mean_basin_volumes_Å3": {"Ba": 31.1, "Ru": 20.4, "In": 24.8}}, "ground_state": {"method": "r²SCAN", "program": "our DFT code", "energy_above_hull_meV_per_atom": 41, "magnetic_order": "none"}, "run_times": {"this_property": ["Our DFT code, r²SCAN single point with Bader charges (12 atoms, 432 k-points): 50 s on 4 vCPUs (AMD EPYC)."]}}